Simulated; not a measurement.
{"formula": "Ba2Ge2Te5", "space_group": "Pna2_1", "property": "point defect", "of": {"defect": "F on Te's site", "site": ["Te", "4a", 0.0811, 0.7013, 0.5549]}, "method": {"name": "r²SCAN+rVV10 supercell at one k-point, searched from several starting structures in PBEsol, corrected for its size, and set against HSE06's band edges", "program": "VASP 6.6.1, with our DFT code for the band edges and the permittivity, and pydefect 0.10.1 for the correction"}, "notes": ["F₂ is taken as no richer than at 1000 K and 1 bar, and all else is at 0 K.", "Only the nearest neighbours are listed, so longer bonds may be left out.", "The remaining notes are on the crystal's structure and ground state.", "Without spin–orbit coupling, a narrow gap in r²SCAN+rVV10 of a compound of Sb, Te, Hg or Tl can be too wide as well as too narrow."], "values": {"host_band_gap_eV": 1.35, "stable_charges": [1, -1], "transition_levels": [{"charges": "+1/-1", "above_valence_band_eV": 0.76, "below_conduction_band_eV": 0.59}], "formation_energy_with_fermi_level_at_valence_band_top_eV": {"+1": 0.65, "0": 1.85, "-1": 2.17}, "formation_energy_with_fermi_level_in_mid_gap_eV": 1.33, "growth_for_these_energies": {"favours_the_defect": "most", "chemical_potentials_from_elements_at_0_K_eV": {"F": -4.19, "Te": -0.14}, "in_equilibrium_with": ["elemental Ge", "solid BaF₂ from the Materials Project", "solid GeTe from Alexandria"]}, "capture_of_a_carrier": {"charge_before": 0, "captures": "electron", "zero_phonon_line_eV": 1.03, "relaxation_energy_eV": 0.88, "mean_phonon_energy_meV": null, "huang_rhys_factor": null, "classical_barrier_to_nonradiative_capture_eV": null, "emission_peak_if_radiative_eV": null, "emission_width_at_300_K_eV": null}}, "structure": {"cell": {"a": 13.426, "b": 9.211, "c": 9.993}, "sites": [["Ba", "4a", 0.1658, 0.1044, 0], ["Ba", "4a", 0.181, 0.0613, 0.4829], ["Ge", "4a", 0.0223, 0.3213, 0.6901], ["Ge", "4a", 0.0634, 0.5246, 0.3563], ["Te", "4a", 0.0044, 0.9545, 0.2382], ["Te", "4a", 0.0551, 0.6774, 0.9483], ["Te", "4a", 0.0811, 0.7013, 0.5549], ["Te", "4a", 0.2116, 0.3766, 0.2624], ["Te", "4a", 0.2151, 0.3441, 0.7178]], "relaxed_in": "r²SCAN+rVV10", "starting_structure": "a calculated one from the Materials Project"}, "ground_state": {"method": "r²SCAN+rVV10", "program": "our DFT code", "energy_above_hull_meV_per_atom": 0, "magnetic_order": "none"}, "notes_on_the_results": {"notes": ["Charges from +1 to −1 were calculated, in a supercell of 72 atoms whose images lie 13.6 Å apart. There, at one mean-value k-point, away from Γ, VASP relaxed 13 defect structures with PBEsol, and then, with r²SCAN+rVV10, the best at each charge that the defect held. A relaxation stops, often at its first step in the second functional, once it is predicted to gain under 4 meV more in the first or 8 meV in the second, and that gain is counted. One that runs out of steps may have up to 50 meV left. The size correction (after Kumagai and Oba) uses a static permittivity of 13.5 to 14.6 by axis. Of three sites it is on the one that is lowest at a charge of +1, by 0.35 and 0.99 eV in PBEsol. Its other charges were started only there, and on another site its levels may differ. Of the five sites that Te has, only three were calculated.", "Aligned by the mean electrostatic potential, HSE06's valence-band top lies 0.24 eV below r²SCAN+rVV10's, and its conduction-band bottom 0.14 eV above r²SCAN+rVV10's, whose gap is 0.96 eV with the supercell's settings. These values leave out spin–orbit coupling, which narrows the ground state's gap by 0.04 eV. Unless it is said below, a deep level stays put while those edges move, so its depth changes by that edge's shift.", "The level (+1/−1) takes more than one electron at once (negative U), and there the charge 0 lies 0.44 eV higher.", "At a charge of +1, it has 2 Ba at 2.45 to 2.48 Å, where Te had 1 Ge at 2.58 Å (of which 1 Ge is now 4.43 Å away), and lies 1.5 Å off the site, and one Ge atom has moved 1.4 Å away from the defect's site. At a charge of −1, it has 2 Ba at 2.45 Å, where Te had 1 Ge at 2.58 Å (of which 1 Ge is now 3.06 Å away), and lies 1.7 Å off the site.", "At a charge of 0 the defect can capture an electron from the conduction-band bottom, which frees 1.03 eV. The atoms then rearrange, by 17.2 amu^½ Å in mass-weighted distance, and give 0.88 eV to phonons, so the emission peaks at 0.15 eV. Of that relaxation, 0.03 eV is the correction for the cell's size, mostly for the ions' polarisation beyond it. The motion and its forces are only those within the cell. An atom moves by 1.5 Å or more, so that distance is too long if a like site lies nearer. By the forces that set off that motion, the phonons' mean energy is 5 meV, and so the Huang–Rhys factor is 161. That makes the band 0.16 eV wide at half its height in the cold, and 0.50 eV at 300 K. The two states' parabolas cross 0.01 eV up, which is the classical barrier to capture without light. Any error in HSE06's gap passes into these energies. This capture is at the level (0/−1), 0.32 eV above the valence-band top and 1.03 eV below the conduction-band bottom. That isn't among the levels above, since the state at a charge of 0 misses being stable by 0.44 eV where it comes nearest. In that state, with one unpaired electron and 58% of the atoms' spin on two Te and two Ge, it has 2 Ba at 2.46 to 2.49 Å, where Te had 1 Ge at 2.58 Å (of which 1 Ge is now 4.53 Å away), and lies 1.4 Å off the site, and one Ge atom has moved 1.5 Å away from the defect's site. One pair of parabolas doesn't describe so long a move, so the phonons' energy, the Huang–Rhys factor and the barrier can't be trusted. By these energies so much of what the capture frees goes to phonons that it would hardly give light, so its peak and width are only for information. In our tests in GaN, this method's emission peaks were 0.15 to 0.9 eV too low."], "on_the_method": {"known_error": "Twenty donors' levels were 0.15 eV from measured ones on average, but the seven deeper than 0.1 eV were 0.4 off and the worst 1.4; formation energies were 0.5 eV off for Schottky and Frenkel pairs, nearly all in halides, and a like calculation of neutral oxygen vacancies was 0.8 eV off."}}, "run_times": {"this_property": ["Our DFT code, r²SCAN single point (36 atoms, 8 k-points): 46 s on 4 vCPUs (AMD EPYC).", "Our DFT code, r²SCAN single point (36 atoms, 36 k-points): 34 s on 16 vCPUs (AMD EPYC).", "Our DFT code, r²SCAN single point with band energies, 4 runs (36 atoms, 8 k-points): from 39 s (bands at 14 k-points) to 1.8 min (bands at 53 k-points) on 16 vCPUs (AMD EPYC), summing to 4.3 min.", "Our DFT code, HSE06 single point with band energies (36 atoms, 4 k-points, bands at 3 k-points): 6.3 min on 32 vCPUs (Intel Xeon).", "Our DFT code, r²SCAN single point with band energies (36 atoms, 24 k-points, bands at 4 k-points): 44 s on 16 vCPUs (Intel Xeon).", "Our DFT code, r²SCAN DFPT Γ-point phonons, permittivity and Born charges with their ground state (36 atoms, 24 k-points, further k-points of its own for the field's response): 23 min on 16 vCPUs (Intel Xeon).", "pydefect, finite-size charge corrections, 13 runs: 2 to 3 s each on 4 vCPUs (AMD EPYC), summing to 33 s.", "Its runs, timed or not, include those on the perfect crystal, and any on an element, but not those behind its hull of competing phases."]}}